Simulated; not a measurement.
{"formula": "Fr4Ca3Br10", "space_group": "I4/mmm", "property": "band gap", "method": {"name": "HSE06, without phonons or spin–orbit coupling, but for the values that name the coupling", "program": "dft"}, "notes": ["The change that spin–orbit coupling makes to the gap is from HSE06 made self-consistent with it.", "Coordinates of k are in the reciprocal axes of the conventional cell.", "The remaining notes are on the crystal's structure and ground state.", "Nearly all the compounds of Fr from which the hull is built are copies of like elements' compounds, so a missing competing phase is likelier than usual."], "structure": {"cell": {"a": 5.663, "c": 40.749}, "sites": [["Fr", "4e", 0, 0, 0.2993], ["Fr", "4e", 0, 0, 0.4317], ["Ca", "2a", 0, 0, 0], ["Ca", "4e", 0, 0, 0.1403], ["Br", "4c", 0, 0.5, 0], ["Br", "4e", 0, 0, 0.0698], ["Br", "4e", 0, 0, 0.21], ["Br", "8g", 0, 0.5, 0.1373]], "relaxed_in": "r²SCAN+rVV10", "starting_structure": "a guess, made by putting other elements into another crystal's structure, with its cell estimated from like compounds, by learned potentials and a fit to DFT's volumes"}, "values": {"band_gap_eV": 5.39, "gap_type": "indirect", "valence_top_at": "zone-boundary point k = (0.5, 0.5, 0)", "conduction_bottom_at": "Γ", "least_direct_gap_eV": 5.56, "least_direct_gap_at": "Γ", "band_gap_with_spin_orbit_eV": 5.29, "least_direct_gap_with_spin_orbit_eV": 5.34}, "ground_state": {"method": "r²SCAN+rVV10", "program": "dft", "energy_above_hull_meV_per_atom": 2, "band_gap_eV": 4.79, "band_gap_with_spin_orbit_eV": 4.71, "magnetic_order": "none"}, "notes_on_the_results": {"on_the_method": {"known_error": "In our tests on ten ionic halides to which it gave 4 to 6 eV, HSE06 was 1.1 to 2.6 eV narrower than the measured band gap."}}, "run_times": {"this_property": ["HSE06 single point with band energies, 2 runs (17 atoms, 9 k-points): 16 s (bands at 1 k-point) and 24 s (bands at 4 k-points) on 32 vCPUs (Intel Xeon).", "HSE06+SOC single point with band energies (17 atoms, 9 k-points, bands at 1 k-point): 18 min on 32 vCPUs (Intel Xeon).", "Together these used 10 vCPU-hours."]}}